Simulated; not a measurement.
{"formula": "La9Mg3Co2", "space_group": "P-3m1", "property": "orbital make-up of the electronic states", "method": {"name": "r²SCAN, with Löwdin's projections of the states", "program": "our DFT code", "known_error": "In our tests on 61 crystals, our DFT code and VASP agreed within 0.05 eV on a centre and 1 point on a share nine times in ten, but another choice of orbitals often changes a share by 10 to 60% of itself, and typically moves a centre by 0.1 eV, or by 0.3 for an early metal's d and 0.7 for a metal's p."}, "notes": ["Our DFT code projects the states on free atoms' orbitals, made orthogonal by Löwdin's method, and our own script averages over energy, so counts and shares are approximate.", "The remaining notes are on the crystal's structure and ground state.", "r²SCAN puts the magnetic metals Cr, Fe and Co too low in energy beside many of their compounds, so one that has been made can seem unstable, most of all where that element is among its competing phases."], "caution": "The crystal's structure or ground state is in some doubt; see the notes after the results.", "values": {"filled_shells": null, "shares_at_the_fermi_level_percent": null}, "structure": {"cell": {"a": 7.561, "c": 9.235}, "sites": [["La", "3e", 0.5, 0, 0], ["La", "6i", 0.1645, 0.8355, 0.3333], ["Mg", "1a", 0, 0, 0], ["Mg", "2d", "1/3", "2/3", 0.6572], ["Co", "2d", "1/3", "2/3", 0.1721]], "relaxed_in": "r²SCAN", "starting_structure": "a calculated one from the Alexandria database"}, "ground_state": {"method": "r²SCAN", "program": "our DFT code", "energy_above_hull_meV_per_atom": 53, "magnetic_order": "ferromagnetic", "kind_of_order_is_decided_in_this_method": false}, "notes_on_the_results": {"notes": ["A run for this analysis departs from the ground state's: a moment differs by 0.29 μB. So one of the two isn't converged, or they are in different states. For that reason its figures, which follow, don't count as the crystal's values. Filled states per atom, of the shells that this analysis covers, with their centre, and in brackets their mean energies around the 10% and the 90% mark: La 5d, 2.4 electrons at −1.31 eV (−2.80 to −0.15); La 4f, 0.1 electrons at −1.24 eV (−2.50 to −0.10); Co 3d, 7.9 electrons at −2.26 eV (−2.67 to −1.55). Energies are from the Fermi level, and states are counted down to −12 eV, or −17 for La 5d. A shell may have gaps between its marks, and a little weight in a distant band can pull either one far out. The d shell of La is wide enough to take in part of its neighbours' states, so its count can be too high. The f shell of La is empty in the free atom, so what is counted in it is mixed in from other states, and depends much on the projection.", "A run for this analysis departs from the ground state's: a moment differs by 0.29 μB. So one of the two isn't converged, or they are in different states. For that reason its figures, which follow, don't count as the crystal's values. States at the Fermi level, per eV and per atom of each element: La 5d 1.568, La 4f 0.152 and Co 3d 0.366. So the states there are 73% La 5d, 7% La 4f, 4% Co 3d and 16% in other orbitals. The d shell of La is wide enough to take in part of its neighbours' states, so its share can be too high. The f shell of La is empty in the free atom, so its share depends much on the projection. All the states, of both spins, per eV and atom: 1.383 at the Fermi level. Below it they average 1.296 over 0.3 eV and 0.952 over 1.5 eV, and above it 1.353 and 1.357. Within 1.5 eV of the Fermi level, and averaged over about 0.1 eV, that density is highest (1.67) at +1.40 eV. It is lowest (0.52) at the lower end of that range.", "The remaining notes are on the crystal's structure and ground state.", "The magnetic order is undecided, since the lowest states are too close to rank with confidence. DFT often gives a metal weak moments that the real one lacks, so this one's may not be real."]}, "run_times": {"this_property": ["Our DFT code, r²SCAN single point with density of states, 2 runs (14 atoms, 700-point k-mesh for the density of states, spin-polarised): 1.9 min (144 k-points) and 2.9 min (384 k-points) on 16 vCPUs (AMD EPYC)."]}}